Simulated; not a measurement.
{"reaction": "SnEt2 → SnEt + Et", "what": "Loss of Et from diethyltin as a radical, in the gas", "ligands": {"Et": "ethyl"}, "about": "Each species is calculated as one uncharged molecule in vacuum, in its lowest form found, whatever its form in a real solid, liquid or vapour. Molecules are chosen to fill series, and some have never been made.", "series": ["Loss of Et from MEt2 as a radical, in the gas", "Loss of X from SnX2 as a radical, in the gas", "Loss of Et from SnEtₙ as a radical, in the gas"], "method": {"program": "The DFT code, in Gaussian basis sets, with all electrons and scalar relativity (X2C).", "structures": "Shapes, conformers and spins were searched with the learned potential OrbMol-v2. The lowest few of each spin were then relaxed in PBE0-D3(BJ), which also gave the harmonic vibrations. That used x2c-TZVPPall on C and H, and the energies' basis on other atoms.", "energies": "Single points on those structures, each with a search for lower electronic states, in x2c-TZVPPall (quadruple zeta from K on) with added diffuse functions, and with no counterpoise correction. Open shells are unrestricted, and so is a singlet where that lowers it. Each species has the spin that is lowest in ωB97M-V, which is the main method. ωB97M(2) is a double hybrid.", "CCSD(T)": "On restricted Hartree–Fock orbitals, in x2c-TZVPPall, plus MP2's change on going to x2c-QZVPPall with added diffuse functions. Hf to Hg instead have cc-pwCVTZ-PP and cc-pwCVQZ-PP, with core potentials. The valence is correlated, with any shells just under it, and the rest is frozen. It isn't extrapolated to a complete basis.", "thermal_terms": "An ideal gas at 1 bar, of rigid rotors with PBE0-D3(BJ)'s unscaled harmonic vibrations. The entropy of modes under about 100 cm⁻¹ is damped by Grimme's formula. Only one conformer counts, so entropies and free energies of floppy molecules are rough. All the methods share these terms, and the spin–orbit shift.", "charges_and_bond_orders": "Intrinsic charges and spin populations come from the DFT code's own form of intrinsic atomic orbitals, and bond orders are Wiberg–Mayer indices in similar orbitals.", "spin_orbit_coupling": "Its shift is that of self-consistent two-component PBE0, in a triple-zeta basis with spin–orbit core potentials on heavy atoms. A light degenerate radical has its first-order lowering instead, and a free F, Cl or Br atom has its hydride's shift plus that lowering (an atom's from the DFT code's built-in PBE atom)."}, "check_against_measurements": "On 36 measured main-group bond enthalpies (nearly all to H, halogens or alkyls, and none of them to Ga or In), ωB97M-V is off by a mean of 10 kJ/mol (3.1%), and passes the marks that were set beforehand. Its changes between like molecules are 18% off, and 40 of the 40 clear ones have the right sign. The other methods' mean errors are PBE0-D3(BJ) 4.7% on 39, r²SCAN-D4 5.4% on 39, ωB97M(2) 3.3%, CCSD(T) 3.3% on 38. Cases that the two ωB97M functionals were probably fitted to don't count for those.", "check_of_the_search": "Of 139 random reactions that were searched again, with 2.5 times the effort and other random starts, 0 of 263 species and 2 of 32 saddles came out over 4 kJ/mol lower. The largest fall in a barrier was 41 kJ/mol (13%). The reaction enthalpies moved by a mean of 0.1 kJ/mol (0.04%). That leaves out 1 whose repeat hadn't ended.", "products_less_reactants": {"enthalpy_at_298_K_kJ_per_mol": {"ωB97M-V": 211.4, "PBE0-D3(BJ)": 204.3, "r²SCAN-D4": 190.4, "ωB97M(2)": 216.8, "CCSD(T)": 213.3}, "agreement": "The 5 values agree on its sign. They span 26 kJ/mol, or 12% of ωB97M-V's.", "its_parts_kJ_per_mol": {"ωB97M-V electronic energy": 235.1, "spin–orbit shift": -12.5, "PBE0-D3(BJ) zero-point energy": -13.4, "heating to 298 K": 2.2}, "PBE0-D3(BJ)_entropy_at_298_K_J_per_mol_K": 182, "ωB97M-V_Gibbs_energy_at_1_bar_kJ_per_mol": {"298 K": 157, "500 K": 118, "700 K": 79}, "D3(BJ)_dispersion's_part_of_PBE0's_value_kJ_per_mol": 9.4}, "the_broken_bond_in_PBE0-D3(BJ)": {"ligand": "Et", "distances_Å": {"Sn–C": 2.199}, "bond_order": 0.92, "relaxed_force_constant_N_per_m": 173, "ligand's_intrinsic_charge_e": -0.3, "ligand's_Bader_charge_e": -0.43, "electronic_energy_to_part_the_unrelaxed_fragments_kJ_per_mol": 261, "their_relaxation_afterwards_kJ_per_mol": {"the rest": 0, "the ligand": -34}}, "ceilings_on_the_rate": {"method": "A rough ceiling, as no path was searched: the equilibrium constant, times the rate at which the two products would rejoin if every collision of hard spheres 5 Å across did so, and at most kT/h. A barrier to rejoining, a change of spin or the need to line up makes the real rate lower, perhaps by powers of ten. It's the forward rate alone, in the high-pressure limit, so a small molecule at a reactor's pressure can be far slower, and a surface far faster. The rates aren't checked against measurements, and an error of 10 kJ/mol changes one 8-fold at 300 °C. The methods share their entropies, whose error can be tenfold too, and isn't in the spread.", "200 °C": {"log10_of_the_rate_per_s": {"ωB97M-V": -3.7, "PBE0-D3(BJ)": -2.9, "r²SCAN-D4": -1.4, "ωB97M(2)": -4.3, "CCSD(T)": -3.9}, "spread_across_methods_in_powers_of_ten": 2.9, "in_ωB97M-V": {"set_by": "the products' parting", "ΔH_kJ_per_mol": 211, "log10_of_the_prefactor_of_exp(−ΔH/RT)_per_s": 19.5}}, "300 °C": {"log10_of_the_rate_per_s": {"ωB97M-V": 0.4, "PBE0-D3(BJ)": 1.0, "r²SCAN-D4": 2.3, "ωB97M(2)": -0.1, "CCSD(T)": 0.2}, "spread_across_methods_in_powers_of_ten": 2.4, "in_ωB97M-V": {"set_by": "the products' parting", "ΔH_kJ_per_mol": 210, "log10_of_the_prefactor_of_exp(−ΔH/RT)_per_s": 19.5}}, "400 °C": {"log10_of_the_rate_per_s": {"ωB97M-V": 3.3, "PBE0-D3(BJ)": 3.8, "r²SCAN-D4": 4.9, "ωB97M(2)": 2.8, "CCSD(T)": 3.1}, "spread_across_methods_in_powers_of_ten": 2.0, "in_ωB97M-V": {"set_by": "the products' parting", "ΔH_kJ_per_mol": 209, "log10_of_the_prefactor_of_exp(−ΔH/RT)_per_s": 19.4}}}, "species": [{"species": "SnEt2", "name": "diethyltin", "formula": "C4H10Sn", "spin": "singlet", "spins_tried": ["singlet", "triplet"], "starts_relaxed": {"by the learned potential": 38, "by DFT, until clearly higher": 5}, "in_PBE0-D3(BJ)": {"bonds_to_the_centre": [{"ligand": "Et", "count": 2, "distances_Å": {"Sn–C": 2.199}, "bond_order": 0.92, "relaxed_force_constant_N_per_m": 173, "ligand's_intrinsic_charge_e": -0.3}], "angles_degrees": {"C–Sn–C": [93]}, "centre's_charge_e": {"intrinsic": 0.6, "Bader": 0.86}, "dipole_moment_D": 0.56, "highest_filled_level_eV": -5.76, "orbital_gap_eV": 3.44, "zero_point_energy_kJ_per_mol": 334.3, "entropy_at_298_K_J_per_mol_K": 382, "strongest_harmonic_infrared_bands_[cm⁻¹,km/mol]": [[482, 43], [3017, 55], [3027, 114], [3087, 52], [3104, 81]], "atoms_Å": "Sn 0.000 0.000 0.000; C 0.082 1.369 2.866; C -0.656 1.427 1.539; H -0.001 0.383 3.330; H -0.299 2.098 3.588; H 1.149 1.568 2.741; H -1.730 1.245 1.673; H -0.587 2.424 1.087; C -1.441 0.079 -2.831; C -1.435 0.769 -1.477; H -0.466 0.140 -3.320; H -2.173 0.516 -3.518; H -1.681 -0.983 -2.741; H -2.422 0.721 -1.001; H -1.216 1.839 -1.578"}}, {"species": "SnEt", "name": "ethyltin", "formula": "C2H5Sn", "spin": "doublet", "⟨S²⟩_in_ωB97M-V": 0.753, "spins_tried": ["doublet", "quartet"], "starts_relaxed": {"by the learned potential": 34, "by DFT, until clearly higher": 6}, "in_PBE0-D3(BJ)": {"bonds_to_the_centre": [{"ligand": "Et", "count": 1, "distances_Å": {"Sn–C": 2.199}, "bond_order": 0.94, "relaxed_force_constant_N_per_m": 170, "ligand's_intrinsic_charge_e": -0.29}], "centre's_charge_e": {"intrinsic": 0.28, "Bader": 0.43}, "centre's_intrinsic_spin_population": 1.0, "dipole_moment_D": 0.52, "highest_filled_level_eV": -4.6, "orbital_gap_eV": 1.88, "zero_point_energy_kJ_per_mol": 165.1, "entropy_at_298_K_J_per_mol_K": 309, "strongest_harmonic_infrared_bands_[cm⁻¹,km/mol]": [[451, 32], [3015, 24], [3026, 55], [3088, 23], [3109, 33]], "atoms_Å": "Sn 0.000 0.000 0.000; C -1.575 1.888 -2.035; C -1.142 0.444 -1.826; H -2.137 2.019 -2.966; H -2.211 2.239 -1.219; H -0.716 2.563 -2.078; H -2.006 -0.232 -1.809; H -0.522 0.090 -2.659"}}, {"species": "Et", "name": "ethyl radical", "formula": "C2H5", "smiles": "[CH2]C", "spin": "doublet", "⟨S²⟩_in_ωB97M-V": 0.753}], "run_times": ["search over shapes, conformers and spins, with the learned potential OrbMol-v2, 3 runs (7 to 15 atoms): 14 to 90 s each on 4 vCPUs (AMD EPYC, Intel Xeon).", "PBE0-D3(BJ) relaxations and vibrations, in the DFT code (15 atoms): 160 s on 8 vCPUs (AMD EPYC).", "single points in four functionals, with PBE0's charges and bond orders, in the DFT code (15 atoms): 140 s on 8 vCPUs (AMD EPYC).", "PBE0-D3(BJ) relaxations and vibrations, in the DFT code, 2 runs (7 to 8 atoms): 20 to 318 s each on 4 vCPUs (AMD EPYC).", "single points in four functionals, with PBE0's charges and bond orders, in the DFT code, 2 runs (7 to 8 atoms): 19 to 93 s each on 4 vCPUs (AMD EPYC).", "PBE0 single points without and with spin–orbit coupling, in the DFT code, 3 runs (7 to 15 atoms): 6 to 42 s each on 4 vCPUs (AMD EPYC).", "CCSD(T) in a triple-zeta basis, and MP2 in a quadruple-zeta one, in the DFT code (15 atoms): 60 s on 16 vCPUs (AMD EPYC).", "CCSD(T) in a triple-zeta basis, and MP2 in a quadruple-zeta one, in the DFT code (8 atoms): 105 s on 8 vCPUs (AMD EPYC).", "CCSD(T) in a triple-zeta basis, and MP2 in a quadruple-zeta one, in the DFT code (7 atoms): 9 s on 4 vCPUs (AMD EPYC).", "PBE0-D3(BJ) single points of the two unrelaxed fragments, in the DFT code (8 atoms): 13 s on 4 vCPUs (AMD EPYC)."]}